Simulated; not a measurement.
{"formula": "Bi2MnScO6", "space_group": "C2/c", "property": "orbital make-up of the electronic states", "method": {"name": "r²SCAN+U (U = 1.7 eV on Mn), with Löwdin's projections of the states", "program": "our DFT code", "known_error": "In our tests on eleven compounds of Cr to Ni, VASP's U, which acts on other orbitals than our DFT code's, gave the d states 1 to 9 points more of the valence edge, in one made the lowest empty state another band's, and moved the d states' centre up by up to 0.4 eV and the anion's p down by up to 0.6 in the five where those were compared, while another choice of orbitals often changes a share by 10 to 60% of itself."}, "notes": ["Our DFT code projects the states on free atoms' orbitals, made orthogonal by Löwdin's method, and our own script averages over energy, so counts and shares are approximate.", "A shell's centre is the mean energy of the middle 80% of its filled states, over all its element's atoms, and its marks are the means around their 10% and 90% points. Its count includes its share of the bonds, so a formally empty shell has one too.", "What a shell has below the lowest energy that is counted, as in the 2s bands of N, O and F, is left out, so its count can be short.", "Energies are from the valence-band top, and states are counted down to −12 eV, or −17 for Bi 6s. A shell may have gaps between its marks, so its centre is a mean and needn't be a level. Weight in a distant band can pull a mark far out, and the centre too.", "The U lowers the filled states of the shell that it acts on and raises the empty ones, so these figures depend on its size.", "The shares of the highest filled and the lowest empty state are means over any states that are degenerate with them. Those within 0.3 eV can differ, since a flatter band nearby can outweigh that state.", "The rest of the states lies in shells that aren't named, such as most elements' outer s, or in no orbital, as between the atoms. Most metals' empty p shells aren't projected on, so their neighbours' counts and shares take in part of that weight.", "The d shell of Sc is wide enough to take in part of the neighbours' states, so its weight in the filled states can be too high.", "These states are calculated without spin–orbit coupling, which would split Bi 6p.", "The remaining notes are on the crystal's structure and ground state.", "In our tests on oxides, the gap in r²SCAN with a U missed measured ones by 0.5 eV on average, and was about as often too wide as too narrow.", "r²SCAN+U can choose the wrong magnetic order, or give one to a crystal that really has none."], "caution": "The crystal's structure or ground state is in some doubt; see the notes after the results.", "values": {"filled_shells": {"Bi 6s": {"electrons_per_atom": 1.7, "centre_eV": -8.59, "lower_mark_eV": -10.0, "upper_mark_eV": -1.4}, "Bi 6p": {"electrons_per_atom": 1.4, "centre_eV": -3.82, "lower_mark_eV": -5.4, "upper_mark_eV": -1.6}, "Mn 3d": {"electrons_per_atom": 4.9, "centre_eV": -3.48, "lower_mark_eV": -5.3, "upper_mark_eV": -0.8}, "Sc 3d": {"electrons_per_atom": 1.2, "centre_eV": -3.34, "lower_mark_eV": -6.0, "upper_mark_eV": -1.3}, "O 2p": {"electrons_per_atom": 5.0, "centre_eV": -2.85, "lower_mark_eV": -5.1, "upper_mark_eV": -1.1}}, "shares_within_0.3_eV_of_the_valence_band_top_percent": {"O 2p": 54, "Mn 3d": 36, "Sc 3d": 3, "Bi 6p": 1, "Bi 6s": 1, "the rest": 5}, "shares_within_0.3_eV_of_the_conduction_band_bottom_percent": {"Mn 3d": 51, "O 2p": 33, "Sc 3d": 5, "Bi 6p": 3, "the rest": 7}, "shares_of_the_highest_filled_state_percent": {"O 2p": 55, "Mn 3d": 36, "Sc 3d": 3, "Bi 6p": 1, "Bi 6s": 1, "the rest": 4}, "shares_of_the_lowest_empty_state_percent": {"Mn 3d": 52, "O 2p": 30, "Sc 3d": 5, "Bi 6p": 4, "the rest": 9}}, "structure": {"cell": {"a": 9.613, "b": 5.8, "c": 9.829, "beta": 107.38}, "sites": [["Bi", "8f", 0.1349, 0.213, 0.6241], ["Mn", "4c", 0.25, 0.25, 0], ["Sc", "4e", 0, 0.2213, 0.25], ["O", "8f", 0.094, 0.1651, 0.0846], ["O", "8f", 0.1516, 0.065, 0.8379], ["O", "8f", 0.1565, 0.4241, 0.3792]], "relaxed_in": "r²SCAN+U (U = 1.7 eV on Mn)", "starting_structure": "a calculated one from the Materials Project"}, "ground_state": {"method": "r²SCAN+U", "program": "our DFT code", "energy_above_hull_meV_per_atom": 33, "magnetic_order": "antiferromagnetic", "kind_of_order_is_decided_in_this_method": false}, "notes_on_the_results": {"notes": ["The remaining notes are on the crystal's structure and ground state.", "The magnetic order is undecided, since the lowest states are too close to rank with confidence.", "The gap depends on the order: in r²SCAN+U and on the same k-points, another state, with a net moment of 4.0 μB per formula unit, has a gap that is 0.12 eV narrower.", "The electrons with a U may settle in several states, and this is the lowest that a search found in this cell."]}, "run_times": {"this_property": ["Our DFT code, r²SCAN+U single point with density of states (40 atoms, 45 k-points, 360-point k-mesh for the density of states, spin-polarised): 6.8 min on 16 vCPUs (AMD EPYC)."]}}